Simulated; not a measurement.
{"material": "amorphous Zr₀.₇Sc₀.₃O₁.₈₅ on 4H-SiC", "family": "amorphous insulators on GaN and silicon carbide", "design": {"channel": "4H-SiC", "host": "Zr", "guest": "Sc", "share": 0.3, "nitrogen": 0}, "what": "band alignment of amorphous Zr₀.₇Sc₀.₃O₁.₈₅ on 4H-SiC(0001)", "method": "The line-up is the mean of 10 stacks in r²SCAN, and the insulator's edges are the median of 6 vibrating cells in dielectric-dependent PBE0. All were quenched with the learned potential PET-MAD. The channel's edges are HSE06's, with spin–orbit coupling. The code is our DFT code, but for the channel's lattice and spin–orbit shift and the permittivity, which are VASP's. The interfaces are abrupt, with no interlayer. A stack has a gap if r²SCAN gives it over 0.3 eV at its one k-point. The others are averaged in, and the barriers are unsound if they are the majority. The optical permittivity is from r²SCAN in VASP.", "check_against_measurements": {"summary": "Barriers for holes were compared with 18 photoemission values from three groups, mostly of simple oxides on GaN. A change of insulator within one group's values was 0.63 eV off, against 1.03 eV for predicting no change, but among the metal oxides alone it was hardly better than predicting no change. Barriers for electrons failed the same check (1.6 eV off, no better than no change), and oxynitrides, the interface's own dipole and the other properties are unchecked.", "properties": {"barrier for holes": {"bar": "missed, with an error in a change of 0.63 eV, where 0.5 was allowed and predicting no change gives 1.03", "least_change_taken_as_resolved": "0.65 eV"}}, "failed": {"barrier for electrons": "an error in a change of 1.63 eV, against a bar of 0.50 and 1.60 for predicting no change"}}, "known_limit": "Against 12 measured cases on GaN and SiC, ten of this method's conduction edges were within about 0.8 eV, as often high as low. MgO's was about 3 eV too low, and that of an oxide of Al and Ti 1.5 eV too high. So a change in the barrier for electrons between insulators was no better than predicting none.", "caveats": ["By our own rule, a cell is partly crystallised if its cations' strongest Bragg peak is over half a perfect crystal's. Glassy ones have 0.15 to 0.4 of it, and some lie between.", "The hybrid's gaps of these glasses can miss those of real films by about 2 eV either way. Silica's is 9.9 eV against a measured 8.9 (Afanas'ev and Stesmans, 2000), and MgO's barriers on GaN are 2.3 eV for holes and 0.1 for electrons, against a measured 1.2 and 2.8 (Supardan and colleagues, 2019)."], "percent_of_stacks_with_a_gap": 100.0, "channel_gap_ev": 3.137, "values": {"electron_barrier_ev": 0.337, "hole_barrier_ev": 2.212, "insulator_gap_ev": 5.686, "density_g_cm3": 4.909, "optical_permittivity": 4.444}, "standard_errors_of_sampling": {"electron_barrier_ev": 0.092, "hole_barrier_ev": 0.088, "insulator_gap_ev": 0.11, "density_g_cm3": 0.107, "optical_permittivity": 0.083}, "partly_crystallised_but_counted_with_the_rest": {"stacks": "2 of 10", "cells_of_the_glass": "1 of 6"}, "definitions": "The barrier for holes is the channel's valence edge less the insulator's, and that for electrons is the insulator's conduction edge less the channel's. By our own rule, the glass's valence edge passes over one filled level for every 20 anions, which in oxides usually puts it 0.2 to 0.7 eV under the highest, and with nitrogen can put it further. Its conduction edge passes over up to as many empty levels that are spread over fewer than ten atoms.", "run_times": ["r²SCAN and HSE06 on the channel's crystal in our DFT code (8 atoms): 8 s on 16 vCPUs (Intel Xeon).", "melt, quench and vibrations of the glass with PET-MAD, 6 runs (97 atoms): 780 to 2,124 s each on 4 vCPUs (AMD EPYC, Intel Xeon).", "r²SCAN relaxation of the glass in our DFT code, 6 runs (97 atoms): 97 to 454 s each on 16 vCPUs (Intel Xeon).", "levels of the glass in our DFT code, once with HSE06 and twice with dielectric-dependent PBE0, 6 runs (97 atoms): 196 to 343 s each on 16 vCPUs (AMD EPYC, Intel Xeon).", "melt and quench of the insulator on the channel with PET-MAD, 10 runs (274 atoms): 585 to 1,461 s each on 16 vCPUs (AMD EPYC, Intel Xeon).", "r²SCAN relaxation of the stack in our DFT code, 10 runs (370 atoms): 207 to 646 s each on 16 vCPUs (AMD EPYC, Intel Xeon)."]}